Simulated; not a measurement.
{"formula": "TbCu(SO4)(OH)3", "space_group": "Pnma", "property": "magnetic ordering temperature, exchange couplings and magnons", "method": {"name": "r²SCAN+U (U = 3 eV on Cu) fit to collinear orders' energies, with a classical Monte Carlo", "program": "Our DFT code and UppASD 6.0.2", "known_error": "Our tests had too few crystals with such spins to give its error."}, "notes": ["These values belong to the calculated collinear order, which may well not be the real one, and another order would have others.", "The couplings are from the energies of collinear orders, with the relaxed crystal held. 12 runs were made, in cells of up to 104 atoms. The k-meshes have 8 to 18 points.", "Without a U, this fit gave KCuF₃ five times its measured temperature, so with spins on Cu its temperatures may be far too high.", "The model leaves out anisotropy, which can hold a collinear order against a small gain.", "The Curie–Weiss temperature is much rougher than an ordering temperature, and can have the wrong sign where couplings compete.", "A coupling's neighbours are the number of such pairs that an atom of its first site has, on average.", "With the same couplings, quantum spins S would have mean-field and Curie–Weiss temperatures (S + 1)/S times as large as these classical ones.", "With a U the couplings and magnons may still be too strong. Classical spins order too low, which can hide that in the temperature.", "The remaining notes are on the crystal's structure and ground state.", "Tb is calculated as trivalent, with its 4f electrons held in the core, so their moment and levels are left out. Its PAW file is pslibrary's, regenerated with an added f projector that was set by agreement with VASP.", "Tb's filled 4f level can really lie above the anions' bands, and narrow the gap greatly.", "In our tests on ten oxides and oxychlorides of divalent Cu, the gap in r²SCAN with a U missed measured ones by 0.4 eV on average, and was from 1.0 too narrow to 0.4 too wide.", "r²SCAN+U can choose the wrong magnetic order, or give one to a crystal that really has none."], "caution": "Some of these results are doubtful; see the notes after them.", "values": {"curie_temperature_without_4f_moments_K": null, "mean_field_temperature_without_4f_moments_K": null, "curie_weiss_temperature_without_4f_moments_K": 12, "model_keeps_the_order": false, "magnon_bandwidth_meV": null, "mean_spins_with_what_they_induce_μB": {"Cu": 1.0}, "chief_couplings": [{"pair": "Cu–Cu", "distance_Å": 3.09, "neighbours": 2, "J_meV": 1.63}, {"pair": "Cu–Cu", "distance_Å": 6.18, "neighbours": 2, "J_meV": -0.02}, {"pair": "Cu–Cu", "distance_Å": 6.34, "neighbours": 2, "J_meV": -0.02}, {"pair": "Cu–Cu", "distance_Å": 7.05, "neighbours": 4, "J_meV": 0.0}, {"pair": "Cu–Cu", "distance_Å": 7.71, "neighbours": 4, "J_meV": 0.0}]}, "structure": {"cell": {"a": 14.048, "b": 6.181, "c": 6.34}, "sites": [["Tb", "4c", 0.0808, 0.25, 0.4357], ["Cu", "4a", 0, 0, 0], ["H", "4c", 0.1334, 0.25, -0.0396], ["H", "8d", 0.1015, 0.5711, 0.7182], ["S", "4c", 0.3072, 0.25, 0.7319], ["O", "4c", 0.0807, 0.25, 0.0602], ["O", "4c", 0.2029, 0.25, 0.696], ["O", "4c", 0.3599, 0.25, 0.5313], ["O", "8d", 0.0383, 0.5115, 0.6997], ["O", "8d", 0.169, 0.5558, 0.3578]], "relaxed_in": "r²SCAN+U (U = 3 eV on Cu)", "starting_structure": "a measured one from the Crystallography Open Database"}, "ground_state": {"method": "r²SCAN+U", "program": "our DFT code", "energy_above_hull_meV_per_atom": 0, "magnetic_order_without_4f_moments": "ferromagnetic", "kind_of_order_is_decided_in_this_method": false}, "notes_on_the_results": {"notes": ["They are fitted to E = −Σ J e·e over pairs of unit vectors, so a positive J favours parallel spins. There are 5 couplings, out to 7.7 Å, which take in those of longer bonds. The fit misses the energies by 0.00 meV per spin, where those energies span 3.3 meV per spin. The 4f spins of Tb are left out, since those electrons are held in the core. So these results are for the other spins alone. In the real crystal the 4f spins couple to those, which can change the order, its temperature and its magnons, most where the other spins' own couplings are weak.", "All of one atom's couplings add up to: Cu +3.19 meV.", "Cooled in UppASD, the model ends in a spiral or canted state, 0.03 meV per spin below this order. That gain is 1.7% of the cooled state's energy. In that state the Cu–Cu pairs at 6.34 Å that are parallel in this order have a mean cosine of −1.00, and the Cu–Cu pairs at 7.05 Å that are parallel in this order have a mean cosine of −1.00.", "In a classical Monte Carlo (UppASD) the cooled state orders at 0.98 K, against 13 K in mean field. Since that state isn't the collinear order that was calculated, neither of its temperatures is given as a value. Its couplings of over a twentieth of the strongest join the spins only into chains. The Monte Carlo's figure then rests on what little holds the order together, and on the shape of the sample that was simulated, so it isn't given as a value. Whether and where the real crystal orders would also depend on quantum fluctuations and on the anisotropy, which is left out.", "The remaining notes are on the crystal's structure and ground state.", "The magnetic order is undecided, since the lowest states are too close to rank with confidence."]}, "run_times": {"this_property": ["Our DFT code, r²SCAN+U single point, 12 runs (spin-polarised): from 15 s (52 atoms, 18 k-points) to 58 s (104 atoms, 8 k-points) on 16 vCPUs (AMD EPYC), summing to 7.1 min.", "UppASD, classical Heisenberg Monte Carlo temperature scan with the model's ground state (4 spins and 28 couplings per cell, supercells of some thousands of spins): 61 s on 16 vCPUs (AMD EPYC).", "Together these used 2.2 vCPU-hours."]}}